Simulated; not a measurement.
{"reaction": "[Ag(H₂O)₄]⁺ + C₂H₂N₃⁻ ⇌ [Ag(C₂H₂N₃)(H₂O)] + 3 H₂O", "what": "Binding of C₂H₂N₃⁻, to give Ag(I) with 1 × 1,2,4-triazole, at a net charge of 0", "ligand": {"name": "1,2,4-triazole", "as_a_neutral_molecule": "C₂H₃N₃", "SMILES_without_its_movable_protons,_and_with_its_donors_numbered": "c1[n:3]c[n-:1][n:2]1"}, "about": "An equilibrium in water at 25 °C and infinite dilution, of the sort that decides what wet etches, cleans and polishes dissolve and keep in solution. A complex here has one central atom, and is given in its lowest form found, with whatever number of bound waters that has. Ions and ligands are crossed to fill series, so many of these species would really precipitate, polymerise or react further, or form too slowly to be seen, and none of that is considered.", "series": ["Binding of C₂H₂N₃⁻, to give M(I) with 1 × 1,2,4-triazole, at a net charge of 0", "Binding of L, with a charge of −1, to give Ag(I) with 1 × L, at a net charge of 0", "Binding of C₂H₂N₃⁻, to give Ag(I) with n × 1,2,4-triazole, at a net charge of +1 − n"], "method": {"solvent": "There are two models of the water, both inside a continuum. The fuller one gives each solute 12 explicit outer waters, beyond any that are bound to its centre. The other has no outer waters. The continuum has no hydrogen bonds, and hydrates small or highly charged ions too weakly, so without outer waters a reaction that neutralises charge is often too favourable by many powers of ten.", "structures": "The learned potential OrbMol-v2, with a cheap continuum and corrections from DFT, searched the number of bound waters, the donors, the protons' places, the shape and the conformation. The lowest forms were then relaxed in B3LYP-D4 by PySCF, in C-PCM water with SMD's radii, with def2-SVP on H to F, def2-TZVP on heavier atoms (less the main groups' f functions), and diffuse functions on N, chalcogens and halogens. They were ranked by their free energy in ωB97M-V, the main method, less 8 kJ/mol for each bound water, which is our estimate of its gain from outer waters. The lowest was given outer waters, as were any close second and any likely form with one or two more bound waters, which may last only among outer ones. The lowest of those was then taken, by that method and the potential's vibrations, or by DFT's own where those were in doubt. It's used in every method. The model with no outer waters uses the form from which that cluster was begun, which needn't be its own lowest. Except under its clusters, a species is described below as it is with no outer waters.", "outer_waters": "The learned potential searched about 250 arrangements of the outer waters on that form, and B3LYP-D4 relaxed the whole of the likeliest cluster in which the solute keeps its protons and ligands. Its vibrations are from one-sided differences of DFT's forces, less the potential's estimate of their anharmonic error. A solute X has the chemical potential of X(H₂O)₁₂, less that of (H₂O)₁₂ at a twelfth of the liquid's concentration. One minimum so stands for the liquid's many arrangements. Bound waters may come off as it relaxes, which leaves more than 12 outer ones, and those further ones are subtracted at water's own chemical potential. The solute's conformation isn't searched again among the waters, so it may keep an inner hydrogen bond that they would really open. A free ligand, or an ion with only water's ligands, usually has the mean of two or three independent searches. Any CCSD(T) value with outer waters is ωB97M-V's, plus what CCSD(T) changes in the reaction without them, in which each proton is for this counted as H₃O⁺ less H₂O. There is none if a species has another form among the waters.", "free_energies": "All methods share the terms for nuclear motion: a rigid rotor with B3LYP-D4's unscaled harmonic vibrations, from differences of its forces, with Grimme's free-rotor entropy for modes under about 100 cm⁻¹. Small imaginary wavenumbers, which waters' nearly free turns often give, count as real. The terms include the spin's multiplicity and the symmetry number, which for a complex and its clusters is that of its donors on the nearest ideal polyhedron, halved if it's chiral and its ligand isn't. A linear complex has the whole molecule's, if that is larger. Other forms, conformers and orbital degeneracy aren't counted. Solutes are at 1 mol/L, and water is the pure liquid.", "energies": "Final energies are single points by PySCF, in the def2-TZVPD basis with density fitting, in SMD's continuum of water at 25 °C, with SMD18's radii for Br and I and at least 2 Å for each metal. Elements past Kr have def2's scalar-relativistic core potentials, and there is no other relativity, no spin–orbit coupling and no counterpoise correction. The second continuum is C-PCM, with 1.2 times the van der Waals radii (1.32 Å for H, and at least 2.4 Å for metals) and no surface tensions. The values in a vacuum are on the same structures. There most ions with two or more negative charges don't bind their last electrons, which only the basis holds in. CCSD(T) is a composite estimate of its basis limit in a vacuum, with ωB97M-V's solvation energy added: Hartree–Fock in quadruple zeta, MP2's correlation extrapolated from triple and quadruple zeta (both by PySCF), and Psi4's DLPNO-CCSD(T) less its local MP2 in triple zeta, with its normal cut-offs, but for a tight one on pairs and looser ones on triples. The bases are jun-cc-pV(n+d)Z for H, B to F and Al to Cl, cc-pwCVnZ for the d block, and aug-cc-pwCVnZ less its highest diffuse shell for the heavier p block, with core potentials from Cu on. The d block's outer cores and the heavier p block's d shells are correlated, and other cores are frozen. On 14 small reactions of ours, the local approximation was 0.014 eV (0.6% of their mean size) from canonical CCSD(T) on average, and at most 0.04 eV (3%), and bound every complex a little too weakly.", "water": "With outer waters, a water molecule's chemical potential is the step from (H₂O)₁₂ to (H₂O)₁₃, by the means of about 16 searches of each. Without them, it's that of one molecule in the continuum, at 55.34 mol/L.", "properties": "Charges, spins and Wiberg's bond orders are of ωB97M-V's orbitals in SMD, in intrinsic atomic orbitals that are built on the free atoms' Hartree–Fock orbitals. The frontier levels are that calculation's too, where the lowest empty one is often a diffuse state, and the dipole is about the centre of mass.", "tests": "Of 464 species that were searched again with twice the starts, 13 came out over 14 kJ/mol lower with outer waters, which is 2.5 powers of ten in a constant, and 13 as much higher. The largest fall was 25 kJ/mol. Of 925 searches of outer waters on ions that had several, 1 ended over 25 kJ/mol above their middle one, or the lower of two. Such a stray is left out, but wouldn't be noticed in a complex with a ligand, which nearly always has only one. In 189 reactions with no outer waters, ωB97M-V/def2-QZVPPD was 2.9 kJ/mol from the main method on average (4.2% of their free energies' mean size). In 189 reactions with no outer waters, ωB97M-V by Psi4 was 0.9 kJ/mol from the main method on average (1.3% of their free energies' mean size).", "runs": "The runs below include those on rival forms, whose warnings needn't apply to the forms that are used."}, "doubts": ["Some of these results are doubtful; see the notes after them."], "results": [{"model": "with 12 outer waters", "equation": "[Ag(H₂O)₄]⁺ + C₂H₂N₃⁻ ⇌ [Ag(C₂H₂N₃)(H₂O)] + 3 H₂O", "known_error": "Against 553 binding constants that were measured, or follow from measured constants, ωB97M-V's values with 12 outer waters were 2.5 powers of ten off on average (50% of their mean size), with a mean error of +1.8. The other methods' average misses were: PBE0-D3(BJ) 3.3, r²SCAN-D4 2.9, CCSD(T) 2.5 (on 131). Between like-charged cases that differ only in the ion or the ligand, the 2741 changes were off by 67% of their measured mean size, and 92% of the 1754 of a power of ten or more had the right sign. Within one oxidation state, the 2708 changes were off by 67% of their measured mean size, and 92% of the 1736 of a power of ten or more had the right sign. The check of ωB97M-V, whose marks were 2 powers of ten, 50% and 85%, was missed. For the 270 with a ligand that we class, like this one, as binding by one donor, the mean error was +0.3, with a standard deviation of 1.9. For the 47 with this case's charges, the mean error was +0.0, with a standard deviation of 2.1. For the 23 with this ion, the mean error was +0.3, with a standard deviation of 2.7. Too few have this ligand to give an error for those.", "scatter": "Independent searches of one solute's outer waters scatter by about 6 kJ/mol, which here is a standard deviation of about 1.4 in the value.", "log₁₀ K of binding": {"ωB97M-V": 4.1, "PBE0-D3(BJ)": 7.4, "r²SCAN-D4": 6.2}, "agreement": "The 3 methods agree in sign, and span 3.3, or 80% of ωB97M-V's value. They share the structures and the model of the water, whose errors aren't in that spread."}, {"model": "with no outer waters", "equation": "[Ag(H₂O)₅]⁺ + C₂H₂N₃⁻ ⇌ [Ag(C₂H₂N₃)(H₂O)] + 4 H₂O", "known_error": "Against 553 binding constants that were measured, or follow from measured constants, ωB97M-V's values with no outer waters were 9.3 powers of ten off on average (185% of their mean size), with a mean error of +9.3. The other methods' average misses were: PBE0-D3(BJ) 10.0, r²SCAN-D4 10.1, LC-ωPBE-D3(BJ) 10.4, CCSD(T) 9.1 (on 188). Between like-charged cases that differ only in the ion or the ligand, the 2741 changes were off by 121% of their measured mean size, and 93% of the 1754 of a power of ten or more had the right sign. Within one oxidation state, the 2708 changes were off by 120% of their measured mean size, and 93% of the 1736 of a power of ten or more had the right sign. The check of ωB97M-V, whose marks were 2 powers of ten, 50% and 85%, was missed. For the 270 with a ligand that we class, like this one, as binding by one donor, the mean error was +6.9, with a standard deviation of 5.1. For the 47 with this case's charges, the mean error was +7.4, with a standard deviation of 4.2. For the 23 with this ion, the mean error was +4.9, with a standard deviation of 3.1. Too few have this ligand to give an error for those.", "log₁₀ K of binding": {"ωB97M-V": 11.0, "PBE0-D3(BJ)": 13.3, "r²SCAN-D4": 12.2, "LC-ωPBE-D3(BJ)": 13.8, "CCSD(T)": 14.2}, "agreement": "The 5 methods agree in sign, and span 3.2, or 29% of ωB97M-V's value. They share the structures and the model of the water, whose errors aren't in that spread.", "in_another_continuum": {"ωB97M-V in C-PCM": 9.3}}], "free_energy's_parts_kJ_per_mol": {"ωB97M-V energy in a vacuum": -344.1, "ωB97M-V SMD solvation": 320.6, "B3LYP-D4 nuclear motion, with spin and symmetry": -39.0, "total with no outer waters": -62.6, "ωB97M-V change to the model with outer waters": 39.3, "total with 12 outer waters": -23.3}, "species": [{"species": "[Ag(H₂O)₅]⁺", "spin": "singlet", "coordination_number": 5, "shape": "trigonal bipyramidal", "bonds_to_the_centre": [{"donor": "H₂O", "B3LYP-D4_lengths_Å": [2.478, 2.481, 2.489, 2.504, 2.505], "ωB97M-V_bond_orders": [0.09, 0.09, 0.09, 0.09, 0.09]}], "ωB97M-V_charges_e": {"Ag": 0.76, "H₂O, on average": 0.05}, "most_positive_proton": {"on": "O", "ωB97M-V_charge_e": 0.422, "B3LYP-D4_bond_length_Å": 0.97}, "ωB97M-V_levels_eV": {"highest filled": -9.679, "lowest empty": 0.232}, "ωB97M-V_dipole_D": 1.98, "ωB97M-V_SMD_solvation_energy_kJ_per_mol": -294.4, "CCSD_T1_diagnostic": 0.0101, "B3LYP-D4_zero_point_energy_kJ_per_mol": 302.8, "B3LYP-D4_symmetric_stretch_of_the_bonds_to_the_centre_cm⁻¹": 212, "symmetry_number": 6, "searched": {"relaxations by the learned potential": 264, "constitutions ranked by DFT": 9, "forms that DFT began to relax": 9}, "other_forms": [{"form": "[Ag(H₂O)₄]⁺", "spin": "singlet", "shape": "tetrahedral", "donors": {"H₂O": 4}, "free_energy_above_it_with_no_outer_waters_kJ_per_mol": {"ωB97M-V": -2.3, "PBE0-D3(BJ)": -3.1, "r²SCAN-D4": 1.9, "LC-ωPBE-D3(BJ)": -5.5}}, {"form": "[Ag(H₂O)₃]⁺", "spin": "singlet", "shape": "trigonal planar", "donors": {"H₂O": 3}, "free_energy_above_it_with_no_outer_waters_kJ_per_mol": {"ωB97M-V": -5.5, "PBE0-D3(BJ)": -7.2, "r²SCAN-D4": 1.0, "LC-ωPBE-D3(BJ)": -11.2}}, {"form": "[Ag(H₂O)₂]⁺", "spin": "singlet", "shape": "linear", "donors": {"H₂O": 2}, "free_energy_above_it_with_no_outer_waters_kJ_per_mol": {"ωB97M-V": -3.4, "PBE0-D3(BJ)": -7.4, "r²SCAN-D4": 3.2, "LC-ωPBE-D3(BJ)": -12.3}}], "forms_compared_with_outer_waters": {"about": "Each is from its own search, and as DFT left it. Their free energies are by ωB97M-V and the learned potential's vibrations, and are unsure by about 10 kJ/mol. ", "forms": [{"form": "[Ag(H₂O)₄]⁺", "spin": "singlet", "shape": "tetrahedral", "donors": {"H₂O": 4}, "free_energy_kJ_per_mol": 0}, {"form": "[Ag(H₂O)₃]⁺", "spin": "singlet", "shape": "T-shaped", "donors": {"H₂O": 3}, "free_energy_kJ_per_mol": 24}]}, "its_clusters_with_outer_waters": [{"its_form_in_this_cluster": {"form": "[Ag(H₂O)₄]⁺", "spin": "singlet", "shape": "tetrahedral", "donors": {"H₂O": 4}}, "hydrogen_bonds_given_to_the_outer_waters": 8, "hydrogen_bonds_taken_from_them": 4, "ωB97M-V_charge_on_them_e": 0.33, "B3LYP-D4_bonds_to_the_centre_Å": {"H₂O": [2.318, 2.388, 2.488, 2.581]}, "ωB97M-V_chemical_potential_less_that_with_no_outer_waters_kJ_per_mol": -4.4}, {"hydrogen_bonds_given_to_the_outer_waters": 10, "hydrogen_bonds_taken_from_them": 5, "ωB97M-V_charge_on_them_e": 0.33, "B3LYP-D4_bonds_to_the_centre_Å": {"H₂O": [2.447, 2.479, 2.513, 2.534, 2.548]}, "ωB97M-V_chemical_potential_less_that_with_no_outer_waters_kJ_per_mol": -2.5}]}, {"species": "C₂H₂N₃⁻", "spin": "singlet", "ωB97M-V_most_negative_donor's_charge_e": -0.59, "ωB97M-V_levels_eV": {"highest filled": -8.718, "lowest empty": 1.542}, "ωB97M-V_dipole_D": 2.23, "ωB97M-V_SMD_solvation_energy_kJ_per_mol": -270.0, "CCSD_T1_diagnostic": 0.0133, "B3LYP-D4_zero_point_energy_kJ_per_mol": 122.0, "symmetry_number": 2, "searched": {"relaxations by the learned potential": 132, "constitutions ranked by DFT": 1, "forms that DFT began to relax": 1}, "its_clusters_with_outer_waters": [{"hydrogen_bonds_given_to_the_outer_waters": 0, "hydrogen_bonds_taken_from_them": 5, "ωB97M-V_charge_on_them_e": -0.41, "ωB97M-V_chemical_potential_less_that_with_no_outer_waters_kJ_per_mol": -3.3}, {"hydrogen_bonds_given_to_the_outer_waters": 0, "hydrogen_bonds_taken_from_them": 5, "ωB97M-V_charge_on_them_e": -0.39, "ωB97M-V_chemical_potential_less_that_with_no_outer_waters_kJ_per_mol": -5.6}, {"hydrogen_bonds_given_to_the_outer_waters": 0, "hydrogen_bonds_taken_from_them": 5, "ωB97M-V_charge_on_them_e": -0.4, "ωB97M-V_chemical_potential_less_that_with_no_outer_waters_kJ_per_mol": -9.1}]}, {"species": "[Ag(C₂H₂N₃)(H₂O)]", "spin": "singlet", "coordination_number": 2, "shape": "linear", "opposite_each_other": ["H₂O and ring N (like atom 1) of C₂H₂N₃"], "bonds_to_the_centre": [{"donor": "ring N (like atom 1) of C₂H₂N₃", "B3LYP-D4_lengths_Å": [2.077], "ωB97M-V_bond_orders": [0.35]}, {"donor": "H₂O", "B3LYP-D4_lengths_Å": [2.173], "ωB97M-V_bond_orders": [0.18]}], "ωB97M-V_charges_e": {"Ag": 0.69, "C₂H₂N₃": -0.8, "H₂O": 0.1}, "most_positive_proton": {"on": "O", "ωB97M-V_charge_e": 0.44, "B3LYP-D4_bond_length_Å": 0.972}, "ωB97M-V_levels_eV": {"highest filled": -9.254, "lowest empty": 0.551}, "ωB97M-V_dipole_D": 14.18, "ωB97M-V_SMD_solvation_energy_kJ_per_mol": -120.6, "CCSD_T1_diagnostic": 0.014, "B3LYP-D4_zero_point_energy_kJ_per_mol": 191.7, "symmetry_number": 1, "searched": {"relaxations by the learned potential": 528, "constitutions ranked by DFT": 43, "forms that DFT began to relax": 14}, "other_forms": [{"form": "[Ag(C₂H₂N₃)(H₂O)]", "spin": "singlet", "shape": "linear", "donors": {"ring N (like atom 3) of C₂H₂N₃": 1, "H₂O": 1}, "free_energy_above_it_with_no_outer_waters_kJ_per_mol": {"ωB97M-V": 5.2, "PBE0-D3(BJ)": 5.6, "r²SCAN-D4": 6.7, "LC-ωPBE-D3(BJ)": 5.1}}], "B3LYP-D4_harmonic_wavenumbers_cm⁻¹": "64 69 100 140 177 228 356 480 620 664 689 880 889 982 1018 1102 1188 1215 1306 1335 1418 1525 1584 3232 3244 3743 3813", "B3LYP-D4_atoms_Å": "Ag 0.000 0.000 0.000; C -0.586 3.630 -1.913; N -1.514 3.862 -0.951; C -1.451 2.741 -0.219; N -0.543 1.879 -0.700; N 0.023 2.453 -1.803; H -0.350 4.336 -2.711; H -2.053 2.531 0.666; O 0.600 -1.971 0.690; H -0.142 -2.598 0.740; H 0.984 -1.960 1.583", "forms_compared_with_outer_waters": {"about": "Each is from its own search, and as DFT left it. Their free energies are by ωB97M-V and the learned potential's vibrations, and are unsure by about 10 kJ/mol. ", "forms": [{"form": "[Ag(C₂H₂N₃)(H₂O)]", "spin": "singlet", "shape": "linear", "donors": {"ring N (like atom 1) of C₂H₂N₃": 1, "H₂O": 1}, "free_energy_kJ_per_mol": 0}, {"form": "[Ag(C₂H₂N₃)(H₂O)]", "spin": "singlet", "shape": "linear", "donors": {"ring N (like atom 3) of C₂H₂N₃": 1, "H₂O": 1}, "free_energy_kJ_per_mol": 12}]}, "its_clusters_with_outer_waters": [{"hydrogen_bonds_given_to_the_outer_waters": 2, "hydrogen_bonds_taken_from_them": 4, "ωB97M-V_charge_on_them_e": -0.09, "B3LYP-D4_bonds_to_the_centre_Å": {"ring N (like atom 1) of C₂H₂N₃": [2.087], "H₂O": [2.15]}, "ωB97M-V_chemical_potential_less_that_with_no_outer_waters_kJ_per_mol": -6.3}], "the_first_cluster's_B3LYP-D4_atoms_Å": "Ag 0.000 0.000 0.000; C 0.405 3.695 -1.864; N 0.078 4.217 -0.662; C -0.100 3.125 0.103; N 0.105 2.001 -0.585; N 0.433 2.365 -1.861; H 0.625 4.288 -2.752; H -0.377 3.138 1.156; O -0.107 -2.039 0.671; H -0.501 -2.583 -0.064; H 0.829 -2.368 0.814; O 1.055 -1.017 -4.610; H 1.220 -1.308 -5.519; H 1.088 -1.828 -4.039; O 2.449 -2.662 0.965; H 2.666 -3.603 0.876; H 2.759 -2.242 0.123; O -2.526 -0.977 -2.143; H -3.359 -1.075 -2.629; H -1.961 -0.380 -2.706; O -0.209 6.873 0.027; H -0.082 5.912 -0.214; H 0.665 7.171 0.320; O 1.234 -3.024 -2.803; H 0.377 -3.161 -2.337; H 1.815 -2.516 -2.185; O 3.102 -1.543 -1.410; H 3.860 -1.941 -1.903; H 2.908 -0.676 -1.847; O -1.176 -3.194 -1.484; H -1.748 -3.976 -1.457; H -1.745 -2.431 -1.782; O 3.151 -4.686 -3.812; H 2.368 -4.214 -3.437; H 3.169 -5.544 -3.363; O -0.960 0.627 -3.656; H -0.280 0.048 -4.068; H -0.446 1.248 -3.087; O -1.697 -1.928 2.960; H -1.127 -2.018 2.164; H -1.668 -2.799 3.381; O 5.015 -2.868 -2.884; H 4.429 -3.590 -3.220; H 5.691 -3.316 -2.353; O 2.489 0.680 -2.894; H 2.057 0.156 -3.603; H 1.777 1.278 -2.565"}], "notes_on_the_results": {"doubts": ["[Ag(H₂O)₅]⁺: It has an imaginary wavenumber of 127i cm⁻¹, which was counted as real, so it may not be a minimum."]}, "run_times": ["a search by a learned potential (OrbMol-v2, with a cheap continuum), with single points by B3LYP-D4 in C-PCM water in PySCF, 4 runs (3 to 14 atoms): 18 to 178 s each on 8 vCPUs (AMD EPYC).", "relaxation of the likeliest forms by B3LYP-D4 in C-PCM water, in PySCF, 3 runs (3 to 13 atoms): 17 to 245 s each on 4 vCPUs (AMD EPYC).", "a search by a learned potential (OrbMol-v2, with a cheap continuum), with single points and forces by B3LYP-D4 in C-PCM water in PySCF, 3 runs (14 to 17 atoms): 85 to 437 s each on 8 vCPUs (AMD EPYC, Intel Xeon).", "relaxation of the likeliest forms by B3LYP-D4 in C-PCM water, in PySCF, 4 runs (14 to 17 atoms): 109 to 362 s each on 8 vCPUs (AMD EPYC).", "vibrations by B3LYP-D4 in C-PCM water, in PySCF, 7 runs (3 to 13 atoms): 5 to 359 s each on 4 vCPUs (AMD EPYC, Intel Xeon).", "def2-TZVPD single points in PySCF, in four functionals in SMD water, and in ωB97M-V also in C-PCM and a vacuum, 11 runs (3 to 16 atoms): 11 to 251 s each on 4 vCPUs (AMD EPYC, Intel Xeon).", "vibrations by B3LYP-D4 in C-PCM water, in PySCF (16 atoms): 132 s on 16 vCPUs (AMD EPYC).", "a search of outer waters by a learned potential (OrbMol-v2, with a cheap continuum), 10 runs (43 to 53 atoms): 404 to 1,168 s each on 32 vCPUs (AMD EPYC, Intel Xeon).", "relaxation with outer waters by B3LYP-D4 in C-PCM water, in PySCF, 10 runs (43 to 53 atoms): 467 to 769 s each on 16 vCPUs (AMD EPYC, Intel Xeon).", "def2-TZVPD single points in PySCF, in three functionals in SMD water, 10 runs (43 to 53 atoms): 516 to 1,009 s each on 16 vCPUs (AMD EPYC).", "vibrations with outer waters by B3LYP-D4 in C-PCM water, in PySCF, 9 runs (43 to 52 atoms): 1,138 to 1,834 s each on 32 vCPUs (AMD EPYC, Intel Xeon).", "a search for forms with more bound waters by a learned potential (OrbMol-v2, with a cheap continuum), with single points by B3LYP-D4 in C-PCM water in PySCF (17 atoms): 74 s on 8 vCPUs (AMD EPYC)."]}